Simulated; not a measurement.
{"formula": "C13H13CuN3O3", "space_group": "P2_1", "property": "orbital make-up of the electronic states", "method": {"name": "r²SCAN+rVV10, with Löwdin's projections of the states", "program": "our DFT code", "known_error": "In our tests on 61 crystals, our DFT code and VASP agreed within 0.05 eV on a centre and 1 point on a share nine times in ten, but another choice of orbitals often changes a share by 10 to 60% of itself, and typically moves a centre by 0.1 eV, or by 0.3 for an early metal's d and 0.7 for a metal's p."}, "notes": ["Our DFT code projects the states on free atoms' orbitals, made orthogonal by Löwdin's method, and our own script averages over energy, so counts and shares are approximate.", "A shell's centre is the mean energy of the middle 80% of its filled states, over all its element's atoms, and its marks are the means around their 10% and 90% points. Its count includes its share of the bonds, so a formally empty shell has one too.", "Energies are from the valence-band top, and states are counted down to −12 eV. A shell may have gaps between its marks, so its centre is a mean and needn't be a level. Weight in a distant band can pull a mark far out, and the centre too.", "The shares of the highest filled and the lowest empty state are means over any states that are degenerate with them. Those within 0.3 eV can differ, since a flatter band nearby can outweigh that state.", "The rest of the states lies in shells that aren't named, such as most elements' outer s, or in no orbital, as between the atoms. Most metals' empty p shells aren't projected on, so their neighbours' counts and shares take in part of that weight.", "The remaining notes are on the crystal's structure and ground state.", "r²SCAN makes azides too stable beside N₂. So an azide can seem stable though the real one would release energy by giving off N₂.", "r²SCAN binds monovalent Cu in oxides too weakly against divalent Cu and the metal, by about 0.1 eV for each Cu atom in our test against measurement. So it makes Cu₂O unstable against CuO and Cu, though the real one is stable.", "Without a U, the gap in r²SCAN+rVV10 of a compound with moments on an open d shell can be several times too narrow.", "r²SCAN+rVV10 can choose the wrong magnetic order, or give one to a crystal that really has none."], "caution": "Some of these results are doubtful; see the notes after them.", "structure": {"cell": {"a": 7.534, "b": 6.148, "c": 14.451, "beta": 104.49}, "sites": [["N", "2a", 0.0579, 0, 0.028], ["N", "2a", 0.1893, 0.9979, 0.0018], ["N", "2a", 0.3245, 0.9958, 0.9719], ["H", "2a", 0.0005, 0.7023, 0.7876], ["H", "2a", 0.0954, 0.6806, 0.6881], ["H", "2a", 0.1113, 0.6723, 0.5169], ["H", "2a", 0.1174, 0.834, 0.3616], ["H", "2a", 0.1534, 0.336, 0.7848], ["H", "2a", 0.1874, 0.3659, 0.6313], ["H", "2a", 0.1617, 0.4944, 0.9322], ["H", "2a", 0.2114, 0.8316, 0.7898], ["H", "2a", 0.2139, 0.8158, 0.2098], ["H", "2a", 0.3416, 0.0379, 0.5912], ["H", "2a", 0.3641, 0.4705, 0.7915], ["H", "2a", 0.4251, 0.0131, 0.4369], ["H", "2a", 0.4303, 0.1761, 0.2808], ["Cu", "2a", 0.494, 0.7397, 0.9974], ["C", "2a", 0.1291, 0.6865, 0.7661], ["C", "2a", 0.1784, 0.5274, 0.4994], ["C", "2a", 0.1857, 0.6905, 0.3438], ["C", "2a", 0.221, 0.3574, 0.5628], ["C", "2a", 0.2322, 0.4844, 0.8093], ["C", "2a", 0.2232, 0.5171, 0.4102], ["C", "2a", 0.2395, 0.6815, 0.2601], ["C", "2a", 0.3088, 0.1699, 0.5401], ["C", "2a", 0.314, 0.3278, 0.3873], ["C", "2a", 0.3289, 0.494, 0.2372], ["C", "2a", 0.3552, 0.1557, 0.4542], ["C", "2a", 0.3628, 0.3198, 0.2991], ["C", "2a", 0.3889, 0.4889, 0.1464], ["O", "2a", 0.2754, 0.4904, 0.9118], ["O", "2a", 0.4023, 0.6709, 0.1081], ["O", "2a", 0.4211, 0.3044, 0.1157]], "relaxed_in": "r²SCAN+rVV10", "starting_structure": "a measured one from the Crystallography Open Database"}, "values": {"filled_shells": {"N 2p": {"electrons_per_atom": 3.2, "centre_eV": -5.24, "lower_mark_eV": -8.3, "upper_mark_eV": -0.8}, "H 1s": {"electrons_per_atom": 0.7, "centre_eV": -5.98, "lower_mark_eV": -10.5, "upper_mark_eV": -3.2}, "Cu 3d": {"electrons_per_atom": 9.3, "centre_eV": -2.1, "lower_mark_eV": -4.5, "upper_mark_eV": -0.5}, "C 2p": {"electrons_per_atom": 2.8, "centre_eV": -5.26, "lower_mark_eV": -9.7, "upper_mark_eV": -1.7}, "O 2p": {"electrons_per_atom": 4.8, "centre_eV": -4.54, "lower_mark_eV": -8.7, "upper_mark_eV": -1.5}}, "shares_within_0.3_eV_of_the_valence_band_top_percent": {"Cu 3d": 45, "N 2p": 28, "O 2p": 20, "C 2p": 3, "H 1s": 1, "the rest": 4}, "shares_within_0.3_eV_of_the_conduction_band_bottom_percent": {"Cu 3d": 55, "N 2p": 25, "O 2p": 13, "C 2p": 2, "the rest": 6}, "shares_of_the_highest_filled_state_percent": {"N 2p": 55, "Cu 3d": 26, "O 2p": 14, "C 2p": 1, "the rest": 3}, "shares_of_the_lowest_empty_state_percent": {"Cu 3d": 52, "N 2p": 33, "O 2p": 11, "C 2p": 1, "the rest": 3}, "other_spins_edge_below_the_valence_band_top_eV": 0.04, "other_spins_edge_above_the_conduction_band_bottom_eV": 1.27, "top_and_bottom_have_opposite_spins": true}, "ground_state": {"method": "r²SCAN+rVV10", "program": "our DFT code", "energy_above_hull_meV_per_atom": 249, "magnetic_order": "ferromagnetic", "kind_of_order_is_decided_in_this_method": false}, "notes_on_the_results": {"notes": ["What a shell has below the lowest energy that is counted, as in the 2s bands of N, O and F, is left out, so its count can be short. That limit may run through a band here, so the marks and centres of H 1s may depend on it.", "The remaining notes are on the crystal's structure and ground state.", "Its volume ends 7% smaller than in the measured structure from which it began. The calculation leaves out thermal and zero-point expansion.", "The magnetic order is undecided, since the lowest states are too close to rank with confidence.", "The gap depends on the order: in r²SCAN+rVV10 and on the same k-points, another state, with opposed spins and no net moment, has a gap that is 0.13 eV wider."]}, "run_times": {"this_property": ["Our DFT code, r²SCAN+rVV10 single point with density of states (66 atoms, 48 k-points, 288-point k-mesh for the density of states, spin-polarised): 8.2 min on 16 vCPUs (AMD EPYC)."]}}